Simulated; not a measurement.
{"formula": "Ba2Y3Se6", "space_group": "C2/m", "property": "Bader charges", "method": {"name": "r²SCAN+rVV10, with Bader's analysis of the density", "program": "our DFT code", "known_error": "In our tests on over 100 crystals, our DFT code's and VASP's mean charges of an element differed by 0.01 e in the median, and by about 0.3 e at most, in perchlorates, where our DFT code's match a calculation with all the electrons."}, "notes": ["A Bader charge is not an oxidation state: in a salt it's usually smaller, and in an alloy it also counts how the atoms share the space.", "Our own script averages the atoms' charges, and gives any maximum of the density on a bond between two like atoms of a non-metal or metalloid to those atoms.", "Electrons between the atoms, as in an electride, count as an atom's unless the density has a maximum there."], "structure": {"cell": {"a": 7.209, "b": 12.48, "c": 7.856, "beta": 107.8}, "sites": [["Ba", "4g", 0, 0.1669, 0], ["Y", "2c", 0, 0, 0.5], ["Y", "4h", 0, 0.3342, 0.5], ["Se", "4i", 0.2635, 0, 0.2856], ["Se", "8j", 0.2386, 0.1657, 0.7132]], "relaxed_in": "r²SCAN+rVV10", "starting_structure": "a calculated one from the Alexandria database"}, "values": {"mean_charges_e": {"Ba": 1.38, "Y": 1.91, "Se": -1.41}, "mean_basin_volumes_Å3": {"Ba": 28.1, "Y": 15.6, "Se": 38.3}}, "ground_state": {"method": "r²SCAN+rVV10", "program": "our DFT code", "energy_above_hull_meV_per_atom": 31, "magnetic_order": "none"}, "run_times": {"this_property": ["Our DFT code, r²SCAN+rVV10 single point with Bader charges (11 atoms, 256 k-points): 23 s on 16 vCPUs (AMD EPYC)."]}}